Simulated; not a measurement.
{"formula": "Rb2SeI2Cl4", "space_group": "I4/m", "property": "point defect", "of": {"defect": "interstitial Rb"}, "method": {"name": "r²SCAN+rVV10 supercell at one k-point, searched from several starting structures in PBEsol, corrected for its size, and set against HSE06's band edges", "program": "VASP 6.6.1, with our DFT code for the band edges and the permittivity, and pydefect 0.10.1 for the correction"}, "notes": ["Charges from +1 to −1 were calculated, in a supercell of 54 atoms whose images lie 12.6 Å apart. There, at one mean-value k-point, away from Γ, VASP relaxed six defect structures with PBEsol, and then, with r²SCAN+rVV10, the best at each charge that the defect held. A relaxation stops, often at its first step in the second functional, once it is predicted to gain under 4 meV more in the first or 8 meV in the second, and that gain is counted. One that runs out of steps may have up to 50 meV left. The size correction (after Kumagai and Oba) uses a static permittivity of 8.0 to 11.1 by axis.", "Only its likeliest places were calculated, so a lower one may have been missed. Only the nearest neighbours are listed, so longer bonds may be left out.", "The remaining notes are on the crystal's structure and ground state.", "The gap of a halide in r²SCAN+rVV10 is typically 25 to 35% too narrow, by our tests.", "With spin–orbit coupling a gap in r²SCAN+rVV10 is usually too narrow, so it needn't be nearer the real one than the gap without."], "caution": "Some of these results are doubtful; see the notes after them.", "structure": {"cell": {"a": 7.555, "c": 10.117}, "sites": [["Rb", "4d", 0, 0.5, 0.25], ["Se", "2a", 0, 0, 0], ["I", "4e", 0, 0, 0.2762], ["Cl", "8h", 0.2048, 0.2466, 0]], "relaxed_in": "r²SCAN+rVV10", "starting_structure": "a calculated one, made by putting other elements into a structure from the Materials Project or the Crystallography Open Database and relaxing it with the learned potential PET-OMat"}, "values": {"stable_charges": null, "transition_levels": null, "formation_energy_with_fermi_level_at_valence_band_top_eV": null, "formation_energy_with_fermi_level_in_mid_gap_eV": null}, "ground_state": {"method": "r²SCAN+rVV10", "program": "our DFT code", "energy_above_hull_meV_per_atom": 37, "magnetic_order": "none"}, "notes_on_the_results": {"notes": ["The band edges are HSE06's, by our DFT code, 2.0 eV apart. Aligned by the mean electrostatic potential, HSE06's valence-band top lies 0.18 eV below r²SCAN+rVV10's, and its conduction-band bottom 0.20 eV above r²SCAN+rVV10's, whose gap is 1.62 eV with the supercell's settings. These values leave out spin–orbit coupling, which narrows the ground state's gap by 0.18 eV. Unless it is said below, a deep level stays put while those edges move, so its depth changes by that edge's shift.", "The defect's levels aren't settled, since at a charge of 0 and −1 the whole cell rearranged. Started from the same rearrangement, the perfect supercell gains nothing that matters in PBEsol, so the rearrangement is the defect's own, and reaches too far for this cell.", "The study goes on without counting those runs of the defect, so none of the numbers below is settled. That leaves no calculated state at a charge of 0 and −1, though one there may be stable. It may lie far lower, so any formation energy below may be far too high, and any charge beyond those that were calculated is a guess. As the Fermi level rises through the gap, the defect's charge goes from +1 to 0. (+1/0) isn't settled: at a charge of 0, a state that holds its electron may be missing. It isn't known whether the defect can turn negative.", "At a charge of +1, it has 4 Cl at 3.08 to 3.18 Å, 2 Rb at 3.44 to 3.73 Å and 3 I at 3.56 to 4.01 Å, and one Rb atom has moved 1.2 Å away from it.", "Formation energy, not settled: 1.33 eV with the Fermi level in mid-gap (0.33 eV at the valence-band top and 2.27 eV or less at the conduction-band bottom), with a chemical potential, counted from the element at 0 K, of −3.68 eV for Rb, in equilibrium with solid RbCl from the Materials Project, solid SeI₃ from OQMD and solid Rb₂SeCl₆ from the Materials Project. By these energies the crystal can't form from Cl₂ and I₂ at 1000 K and 1 bar (−1.20 eV for Cl and −1.06 eV for I), so, of the growths that its competing phases allow, the one that needs the least of those gases is taken, whether or not it is the best. These energies put the crystal 37 meV per atom above its competing phases of other formulas, so it is taken as level with them, which narrows the chemical potentials' range or fixes them.", "At a charge of +1, 0 and −1 at least one starting structure didn't settle, or rearranged the whole cell, and is left out. Not every starting structure settled in the search for a distortion that traps an electron at a charge of +1, so a lower state at a charge of 0 may have been missed.", "These further numbers aren't settled. States at a charge of 0 and −1 aren't counted, since the whole cell rearranged. If they are counted, then by r²SCAN+rVV10's own states, at +1, 0 and −1, (+1/−1) lies 0.46 eV below the conduction-band bottom, the metastable (+1/0) lies 0.19 eV below the conduction-band bottom and the uncounted state at a charge of 0 misses being stable by 0.27 eV. A carrier in a wide orbital is counted from its band edge there, and moves with it from r²SCAN to HSE06. The energy of so spread an electron depends on the cell. At its one k-point, the perfect crystal's lowest empty level lies 0.20 eV above the conduction-band bottom."], "on_the_method": {"known_error": "This sort of defect wasn't checked systematically, but donors' levels deeper than 0.1 eV were 0.4 eV from measured ones on average, and anion vacancies' 0.6 eV; formation energies were 0.5 eV off for Schottky and Frenkel pairs, nearly all in halides, and a like calculation of neutral oxygen vacancies was 0.8 eV off."}}, "run_times": {"this_property": ["Our DFT code, r²SCAN single point, 2 runs (9 atoms): 6 s (3×3×3 k-mesh) and 9 s (5×5×5 k-mesh) on 4 vCPUs (Intel Xeon).", "Our DFT code, r²SCAN single point with band energies, 3 runs (9 atoms): from 11 s (3×3×3 k-mesh, bands at 46 k-points) to 15 s (4×4×4 k-mesh, bands at 4 k-points) on 4 vCPUs (Intel Xeon), summing to 37 s.", "Our DFT code, HSE06 single point with band energies (9 atoms, 3×3×3 k-mesh, bands at 4 k-points): 43 s on 16 vCPUs (Intel Xeon).", "Our DFT code, r²SCAN DFPT Γ-point phonons, permittivity and Born charges with their ground state (9 atoms, 4×4×4 k-mesh, 6×6×6 k-mesh for the density and further k-points of its own for the field's response): 74 s on 16 vCPUs (Intel Xeon).", "pydefect, finite-size charge corrections, 10 runs: 1 to 3 s each on 4 vCPUs (AMD EPYC), summing to 22 s.", "Its runs, timed or not, include those on the perfect crystal, and any on an element, but not those behind its hull of competing phases."]}}